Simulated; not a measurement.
{"formula": "CsICl2", "space_group": "R-3m", "property": "relaxed structure and formation energy", "method": {"name": "r²SCAN+rVV10", "program": "dft"}, "notes": ["The values with spin–orbit coupling rest on a further run, with no atom moved. All the others leave it out.", "The hull is built from a list of measured and predicted phases of these elements, in the same method. Most of those were relaxed by a learned potential and then loosely by DFT, which in a few left the potential's cell as it was.", "A crystal with this formula and space group has been made, but this one began from another, predicted structure, and needn't have the same arrangement of atoms.", "The formation energy is relative to bcc Cs, solid I₂ and Cl₂ molecules.", "The gap of a halide in r²SCAN+rVV10 is typically 25 to 35% too narrow, by our tests.", "With spin–orbit coupling a gap in r²SCAN+rVV10 is usually too narrow, so it needn't be nearer the real one than the gap without."], "values": {"formation_energy_eV_per_atom": -1.282, "energy_above_hull_meV_per_atom": 104, "cohesive_energy_eV_per_atom": 2.5, "band_gap_eV": 2.75, "gap_is_direct": false, "least_direct_gap_eV": 3.01, "density_g_per_cm3": 2.68, "volume_Å3_per_atom": 51.16, "magnetic_order": "none", "formation_energy_with_spin_orbit_eV_per_atom": -1.285, "band_gap_with_spin_orbit_eV": 2.54, "least_direct_gap_with_spin_orbit_eV": 2.78, "dimensions_of_bonding": 3, "is_polar": false, "nearest_neighbours_Å": {"I–Cl": 2.56, "Cs–Cl": 3.46}, "neighbours": {"Cs": "6 Cl at 3.46 Å", "I": "2 Cl at 2.56 Å (180° apart)", "Cl": "1 I at 2.56 Å and 3 Cs at 3.46 Å"}, "lowest_mixture_of_other_formulas": [{"formula": "CsICl4", "space_group": "C2/c", "share_of_atoms": 0.5, "formation_energy_eV_per_atom": -1.102, "structure_is_from": "Alexandria"}, {"formula": "CsI2Cl", "space_group": "Pnma", "share_of_atoms": 0.333, "formation_energy_eV_per_atom": -1.178, "structure_is_by_analogy": true}, {"formula": "CsCl", "space_group": "Pm-3m", "share_of_atoms": 0.167, "formation_energy_eV_per_atom": -2.341, "structure_is_from": "the Materials Project"}], "energy_above_that_mixture_meV_per_atom": 52}, "measured": ["Measured on CsICl2 (orthorhombic): density 3.68 g/cm³."], "structure": {"cell": {"a": 5.716, "c": 21.697}, "sites": [["Cs", "3a", 0, 0, 0], ["I", "3b", 0, 0, 0.5], ["Cl", "6c", 0, 0, 0.3818]], "relaxed_in": "r²SCAN+rVV10", "before_relaxation": {"source": "a calculated one from the Alexandria database", "space_group": "R-3m", "cell": {"a": 5.749, "c": 23.186}, "sites": [["Cs", "3a", 0, 0, 0], ["I", "3b", 0, 0, 0.5], ["Cl", "6c", 0, 0, 0.3888]]}}, "notes_on_the_results": {"notes": ["DFT reaches this structure both by itself and after a learned potential has taken the relaxation's first steps. No distortion of lower symmetry was looked for, except any that an order of spins or orbitals brings, so the crystal may be unstable against one.", "The crystal lies 104 meV per atom above another structure of this formula, a measured one (COD 2106471) in space group R-3m too but with its atoms arranged differently. That structure has a formation energy of −1.385 eV per atom and 34.2 Å³ per atom, and is listed with 4 atoms in its primitive cell. On its own mesh of k-points, that structure's gap is 2.5 eV in r²SCAN+rVV10.", "The relaxed crystal is itself among the listed phases, one from Alexandria.", "No moments survive from a start with parallel spins.", "The band gap is indirect, from Γ to the zone-boundary point k = (0, 0, 1.5). The least direct gap lies at the zone-boundary point k = (0, 0, 1.5). Here k is in the reciprocal axes of the conventional cell."], "on_the_method": {"known_error": "On compounds with a large volume per atom in our tests, it missed measured formation enthalpies by 0.06 eV per atom and volumes by 1.7% on average. Its competing phases and elements may have used any of our builds. Put on one zero, their energies agreed within 0.13 meV per atom in nine of ten, but about one magnetic run in fifty ended in another state."}}, "run_times": {"relaxation_and_ground_state": ["The learned potential PET-MAD, first guess at the structure, which DFT may not use (4 atoms): 15 s on 4 vCPUs (AMD EPYC).", "r²SCAN+rVV10 single point, 3 runs (4 atoms): from 5 s (36 k-points) to 8 s (50 k-points, spin-polarised) on 4 vCPUs (Intel Xeon), summing to 19 s.", "r²SCAN+rVV10 relaxation, 3 runs (4 atoms): from 10 s (36 k-points, 5 steps) to 15 s (50 k-points, 8 steps) on 4 vCPUs (Intel Xeon), summing to 35 s.", "r²SCAN+rVV10 single point with band energies, 3 runs (4 atoms, 4×4×4 k-mesh): from 8 s (bands at 14 k-points) to 10 s (bands at 48 k-points) on 4 vCPUs (Intel Xeon), summing to 26 s.", "r²SCAN+rVV10+SOC single point with band energies (4 atoms, 36 k-points, bands at 10 k-points): 10 s on 4 vCPUs (Intel Xeon).", "r²SCAN+rVV10+SOC single point with band energies (4 atoms, 36 k-points, with a search for the band edges over many further k-points): 6 s on 16 vCPUs (Intel Xeon).", "Together these used 8.6 vCPU-minutes."]}}